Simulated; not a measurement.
{"formula": "CdZn4Se5", "space_group": "I-4m2", "property": "point defect", "of": {"defect": "F on Se's site", "site": ["Se", "2c", 0, 0.5, 0.25]}, "method": {"name": "HSE06 supercell at one k-point, with the atoms held where r²SCAN left them after a search in PBEsol, and corrected for its size", "program": "VASP 6.6.1, with our DFT code for the band gap and the permittivities, and pydefect 0.10.1 for the correction", "known_error": "Twenty donors' levels were 0.13 eV from measured ones on average, but the eight deeper than 0.1 eV were 0.3 off and the worst 1.2."}, "notes": ["Only the nearest neighbours are listed, so longer bonds may be left out.", "The remaining notes are on the crystal's structure and ground state.", "The gap in r²SCAN is typically 20 to 30% too narrow, by our tests."], "caution": "Some of these results are doubtful; see the notes after them.", "structure": {"cell": {"a": 4.057, "c": 28.986}, "sites": [["Cd", "2a", 0, 0, 0], ["Zn", "4e", 0, 0, 0.2019], ["Zn", "4e", 0, 0, 0.3944], ["Se", "2c", 0, 0.5, 0.25], ["Se", "4f", 0, 0.5, 0.0578], ["Se", "4f", 0, 0.5, 0.6537]], "relaxed_in": "r²SCAN", "starting_structure": "a calculated one from the Materials Project"}, "values": {"host_band_gap_eV": 2.11, "stable_charges": [1, -1], "further_charges_may_be_stable": true, "transition_levels": [{"charges": "+1/-1", "above_valence_band_eV": 2.07, "below_conduction_band_eV": 0.04}]}, "ground_state": {"method": "r²SCAN", "program": "our DFT code", "energy_above_hull_meV_per_atom": 9, "magnetic_order": "none"}, "notes_on_the_results": {"notes": ["Charges from +1 to −1 were calculated, in a supercell of 90 atoms whose images lie 12.2 Å apart. There, at one mean-value k-point, away from Γ, VASP relaxed 13 defect structures with PBEsol, and then, with r²SCAN, the best at each charge that the defect held. A relaxation stops, often at its first step in the second functional, once it is predicted to gain under 4 meV more in the first or 8 meV in the second, and that gain is counted. One that runs out of steps may have up to 50 meV left. The size correction (after Kumagai and Oba) uses a static permittivity of 9.6 to 9.8 by axis. Of three sites it is on the one that is lowest at a charge of +1, by 0.10 and 0.32 eV in PBEsol. Its other charges were started only there, and on another site its levels may differ.", "VASP then ran HSE06 on two of the defect's structures and on the perfect cell, with the atoms held. Those are the states that were stable in r²SCAN or might become so, and the hybrid hasn't tested any other charge. The valence-band top is the perfect cell's highest level, moved by r²SCAN's step from its k-point to the true top, and the gap of 2.1 eV is HSE06's by our DFT code.", "As the Fermi level rises through the gap, the defect's charge goes from +1 to −1. (+1/−1) lies 2.07 eV above the valence-band top and 0.04 eV below the conduction-band bottom. It takes more than one electron at once, but there the charge 0 lies 0.02 eV higher by a hydrogen-like estimate, so near that a negative U isn't shown.", "Counting from the valence-band top, the study from r²SCAN's energies, in the same gap, has (+1/−1) at 1.93 eV.", "At a charge of +1, it has 2 Zn at 2.01 Å, where Se had 4 Zn at 2.46 Å (of which 2 Zn are now 3.41 to 3.47 Å away), and lies 0.7 Å off the site. At a charge of −1, it has 2 Zn at 1.99 Å, where Se had 4 Zn at 2.46 Å (of which 2 Zn are now 2.84 to 2.97 Å away), and lies 1.1 Å off the site, and 2 Zn atoms have moved 0.7 to 0.9 Å towards the defect's site.", "The level (+1/−1) lies so near the conduction-band bottom that the charge −1 may not be stable.", "The remaining notes are on the crystal's structure and ground state.", "Learned potentials relaxed some other structures of this formula and put them higher, and DFT didn't calculate them, so one may still be lower."]}, "run_times": {"this_property": ["Our DFT code, r²SCAN single point (10 atoms, 49 k-points): 10 s on 4 vCPUs (AMD EPYC).", "Our DFT code, HSE06 single point with band energies (10 atoms, 49 k-points, bands at 1 k-point): 58 s on 16 vCPUs (AMD EPYC).", "Our DFT code, r²SCAN single point with band energies (10 atoms, 81 k-points, bands at 4 k-points): 14 s on 4 vCPUs (AMD EPYC).", "Our DFT code, r²SCAN DFPT Γ-point phonons, permittivity and Born charges with their ground state (10 atoms, 81 k-points, 200-point k-mesh for the density and further k-points of its own for the field's response): 99 s on 16 vCPUs (AMD EPYC).", "pydefect, finite-size charge corrections, 14 runs: 2 to 4 s each on 4 vCPUs, summing to 39 s.", "Its runs, timed or not, include those on the perfect crystal, and the semilocal search for the defect's structures."]}}